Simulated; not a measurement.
{"formula": "Cu2CoCrO4", "space_group": "P-3m1", "property": "refractive index and optical absorption", "method": {"name": "r²SCAN+U by independent particles, moved to HSE06's gap, without excitons, local fields, phonons or spin–orbit coupling", "program": "dft"}, "notes": ["In a magnet one shift for all transitions is crude, and those within an ion's own shell, which colour many such crystals, are missing. Its magnetic order, with its orbitals, has less symmetry than the given structure, and so adds to any difference between polarisations. Domains, or warmth, would average that part out.", "The onsets share the error of HSE06's gap. In our tests on 44 magnetic insulators of 3d metals, HSE06 missed the measured gap, mostly an edge of absorption, by 0.7 eV on average, and was usually too wide.", "The remaining notes are on the crystal's structure and ground state.", "r²SCAN binds monovalent Cu in oxides too weakly against divalent Cu and the metal, by about 0.1 eV for each Cu atom in our test against measurement. So it makes Cu₂O unstable against CuO and Cu, though the real one is stable.", "In our tests on oxides, the gap in r²SCAN with a U missed measured ones by 0.5 eV on average, and was about as often too wide as too narrow.", "r²SCAN+U can choose the wrong magnetic order, or give one to a crystal that really has none."], "caution": "Some of these results are doubtful; see the notes after them.", "structure": {"cell": {"a": 2.898, "c": 11.349}, "sites": [["Cu", "2d", "1/3", "2/3", 0.2453], ["Co", "1a", 0, 0, 0], ["Cr", "1b", 0, 0, 0.5], ["O", "2d", "1/3", "2/3", 0.0841], ["O", "2d", "1/3", "2/3", 0.4078]], "relaxed_in": "r²SCAN+U (U = 2.3 eV on Co and 1 eV on Cr)", "starting_structure": "a calculated one from the Open Quantum Materials Database"}, "values": {"refractive_index_at_long_wavelengths": 2.6, "electronic_permittivity": 6.77, "refractive_index_at_589_nm": 2.84, "refractive_index_at_589_nm_by_polarisation": {"across c": 2.92, "along c": 2.66}, "birefringence_at_long_wavelengths": 0.195, "birefringence_at_589_nm": 0.269, "abbe_number": null, "onset_of_direct_absorption_at_1_per_μm_eV": 3.07, "onset_above_band_gap_eV": 0.53, "onset_of_direct_absorption_at_10_per_μm_eV": 3.12, "direct_absorption_at_589_nm_per_μm": 0, "efficiency_of_an_ideal_solar_cell_0.5_μm_thick_by_direct_absorption_percent": 4.1}, "ground_state": {"method": "r²SCAN+U", "program": "dft", "energy_above_hull_meV_per_atom": 17, "magnetic_order": "antiferromagnetic"}, "notes_on_the_results": {"notes": ["The shift to HSE06's gap, of 1.11 eV, is probably set by d or f levels. It would then be false for the other transitions, and this spectrum far from the real one.", "Every transition is moved up by 1.11 eV, which makes the least direct gap 2.61 eV, as in HSE06. The band gap in HSE06 is 2.54 eV, and without phonons nothing is absorbed between the two.", "The transition across r²SCAN+U's least direct gap is forbidden or nearly so: its Kane energy 2|p|²/m is under 0.01 eV. The first transition at that point whose mean Kane energy is 1 eV or more lies 2.13 eV higher.", "Direct absorption that is under 1 per μm, but can still matter in a thick piece, begins at the least direct gap of 2.61 eV.", "The polarisations' onsets lie close together: their spread, from where one reaches 1 per μm to where all do, is 0.05 eV.", "Up to 10 eV, the mean ε₂, smoothed, has peaks of 9.1 at 3.3 eV, 10 at 4.5 eV and 5.5 at 7.5 eV.", "The mean index rises by 0.2502 from 656 to 486 nm, for an Abbe number of 7.3, which doesn't count, since the crystal absorbs at or near those wavelengths.", "Sunlight (AM1.5G) offers 5.7 mA/cm² above the band gap of 2.54 eV, of which a film 500 nm thick on a mirror, with no reflection at its front, absorbs 2.0 by direct transitions. With only the radiative loss of a perfect absorber with that gap, a film's efficiency would be 4.1%.", "The order of its spins splits polarisations that the given structure makes alike, so the spread of the onsets is unsure, and the birefringence may owe something to that order.", "If this gap lies between the filled and the empty d levels of Co, HSE06 may overstate it, since in pyrite it sets such levels over 1 eV farther apart than GW does (Zhang and Jiang, 2021, Front. Chem. 9, 747972). The onsets would then be too high, and the index too low.", "The remaining notes are on the crystal's structure and ground state.", "A non-collinear magnetic order, of which none was calculated, is likely to be lower.", "In its magnetic order, a distortion strains the crystal by up to 0.2% and shifts atoms by up to 0.02 Å, which is averaged out in the structure that is given."], "on_the_method": {"known_error": "In our test on pyrite, in which so large a shift was set by d levels, this method put the edge of absorption over 1 eV too high."}}, "run_times": {"this_property": ["HSE06 single point with band energies (32 atoms, 24 k-points, bands at 9 k-points, spin-polarised): 2.3 min on 16 vCPUs (AMD EPYC).", "r²SCAN+U single point with independent-particle optics, 2 runs (32 atoms, 192 k-points, spin-polarised): 3.7 min (1 k-point for the optics, 83 empty bands) and 83 min (120 empty bands) on 16 vCPUs (AMD EPYC).", "Together these used 24 vCPU-hours."]}}